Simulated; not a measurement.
{"formula": "BiCuNiO4", "space_group": "Imma", "property": "relaxed structure and formation energy", "method": {"name": "r²SCAN+U (U = 3 eV on Cu and 2.4 eV on Ni)", "program": "dft", "known_error": "On oxides, oxysalts and halides of mono- and divalent Cu in our tests, each left out of the fit of its elements' energies, it missed measured formation enthalpies by 0.02 eV per atom on average. Its competing phases and elements may have used any of our builds. Put on one zero, their energies agreed within 0.13 meV per atom in nine of ten, but about one magnetic run in fifty ended in another state."}, "notes": ["A learned potential took the relaxation's first steps, and DFT finished it. No distortion of lower symmetry was looked for, except any that an order of spins or orbitals brings, so the crystal may be unstable against one.", "The hull is built from a list of measured and predicted phases of these elements, in the same method. Most of those were relaxed by a learned potential and then loosely by DFT, which in a few left the potential's cell as it was.", "The energies of the metals with a U, and of O₂, F₂ and Cl₂, each have a shift that is fitted to measured formation enthalpies.", "A label such as O1 counts that element's sites, in the structure's order.", "The formation energy is relative to rhombohedral Bi, Cu's fitted energy, Ni's fitted energy and O₂'s fitted energy.", "Our list of phases has no other structure of this formula, so none was compared.", "r²SCAN+U can choose the wrong magnetic order, or give one to a crystal that really has none."], "caution": "Some of these results are doubtful; see the notes after them.", "structure": {"cell": {"a": 6.06, "b": 6.543, "c": 8.68}, "sites": [["Bi", "4a", 0, 0, 0], ["Cu", "4e", 0, 0.25, 0.6462], ["Ni", "4c", 0.25, 0.25, 0.25], ["O", "8h", 0, 0.0291, 0.2408], ["O", "8i", 0.2385, 0.25, 0.0077]], "relaxed_in": "r²SCAN+U (U = 3 eV on Cu and 2.4 eV on Ni)", "before_relaxation": {"source": "a calculated one from the Alexandria database", "space_group": "Imma", "cell": {"a": 6.148, "b": 6.586, "c": 8.762}, "sites": [["Bi", "4a", 0, 0, 0], ["Cu", "4e", 0, 0.25, 0.6419], ["Ni", "4c", 0.25, 0.25, 0.25], ["O", "8h", 0, 0.0267, 0.2465], ["O", "8i", 0.2455, 0.25, 0.0054]]}}, "values": {"formation_energy_eV_per_atom": -0.963, "energy_above_hull_meV_per_atom": 137, "band_gap_eV": 0.0, "states_at_fermi_level_per_eV_per_atom": 0.08, "unenhanced_sommerfeld_coefficient_mJ_per_K2_per_mol_of_atoms": 0.19, "density_g_per_cm3": 7.63, "volume_Å3_per_atom": 12.29, "magnetic_order": "antiferromagnetic", "kind_of_order_is_decided_in_this_method": true, "net_moment_μB_per_formula_unit": 0.0, "formation_energy_with_spin_orbit_eV_per_atom": -0.897, "band_gap_with_spin_orbit_eV": 0.0, "states_at_fermi_level_with_spin_orbit_per_eV_per_atom": null, "dimensions_of_bonding": 3, "is_polar": false, "nearest_neighbours_Å": {"Cu–O": 2.07, "Bi–O": 2.1, "Ni–O": 2.1}, "neighbours": {"Bi": "6 O (2 at 2.10 and 4 at 2.18 Å) [BiO₆ octahedron, angles 83 to 97°]", "Cu": "4 O at 2.07 Å [CuO₄ tetrahedron, angles 100 to 124°]", "Ni": "6 O at 2.10 Å [NiO₆ octahedron, angles 86 to 94°]", "O1": "1 Cu at 2.07 Å, 2 Ni at 2.10 Å and 1 Bi at 2.10 Å", "O2": "1 Cu at 2.07 Å, 1 Ni at 2.10 Å and 2 Bi at 2.18 Å"}, "shortest_distances_of_other_pairs_Å": {"Ni–Ni": 3.03, "Bi–Ni": 3.11, "Bi–Bi": 3.27, "Bi–Cu": 3.48, "Cu–Cu": 3.53, "Cu–Ni": 3.72}, "lowest_mixture_of_other_formulas": [{"formula": "BiO2", "space_group": "C2/c", "share_of_atoms": 0.306, "formation_energy_eV_per_atom": -1.199, "structure_is_from": "the Materials Project"}, {"formula": "Ni7O8", "space_group": "Fm-3m", "share_of_atoms": 0.306, "formation_energy_eV_per_atom": -1.166, "structure_is_from": "our own calculations"}, {"formula": "CuO", "space_group": "C2/c", "share_of_atoms": 0.245, "formation_energy_eV_per_atom": -0.813, "structure_is_from": "the Materials Project"}, {"formula": "Bi2CuO4", "space_group": "P4/ncc", "share_of_atoms": 0.143, "formation_energy_eV_per_atom": -1.241, "structure_is_from": "the Materials Project"}], "energy_above_that_mixture_meV_per_atom": 137}, "notes_on_the_results": {"notes": ["The values with spin–orbit coupling rest on a further run, with no atom moved and the spins started along c. All the others leave it out. In our tests on four compounds of Pb, formation energies lay 0.12 eV per atom below measured enthalpies on average without the coupling, and 0.03 below with it. The states vary steeply with energy near the Fermi level, so their average can be far from the density at that level itself.", "The states at the Fermi level are averaged over about 0.1 eV. Its bands overlap so little that this average may be what gives it most of them, so they and the Sommerfeld coefficient are only rough.", "Through its 6 O, Bi shares edges with 2 Bi and 4 Ni, and corners with 6 Cu. Through its 4 O, Cu shares corners with 6 Bi and 6 Ni. Through its 6 O, Ni shares edges with 4 Bi and 2 Ni, and corners with 6 Cu.", "Occupations of the d shells' natural orbitals, out of 1 for each spin, with U = 3 eV on Cu and 2.4 eV on Ni: Cu, majority 0.99 × 2, 0.98, 0.97, 0.95 and minority 1.00, 0.99, 0.98, 0.97, 0.94; Ni, majority 1.00 × 3, 0.99 × 2 and minority 1.00, 0.99 × 2, 0.16, 0.15.", "The electrons with a U may settle in several states, and this is the lowest that a search found in this cell.", "It has no gap, as the valence and conduction bands overlap, by at least 0.05 eV.", "With spin–orbit coupling it has no gap, as the valence and conduction bands overlap by at least 0.07 eV. Without it there is none, as they overlap by at least 0.05 eV. The two overlaps come from different k-points, so a change in them needn't all be the coupling's.", "The crystal comes out as a metal with its U, which suits insulators: a U favours moments, and an order of charges or orbitals that would open a gap can be missed."]}, "run_times": {"relaxation_and_ground_state": ["The learned potential PET-OMat, first guess at the structure, which DFT may not use (14 atoms): 13 s on 4 vCPUs (AMD EPYC).", "r²SCAN+U single point, 9 runs: from 16 s (14 atoms, 192 k-points, light settings) to 36 s (14 atoms, 192 k-points, spin-polarised, light settings) on 4 vCPUs (AMD EPYC), summing to 3.4 min.", "r²SCAN+U single point, 12 runs (spin-polarised): from 10 s (14 atoms, 6×6×6 k-mesh, light settings) to 38 s (28 atoms, 96 k-points, light settings) on 16 vCPUs (AMD EPYC), summing to 4.4 min.", "r²SCAN+U search for the lowest filling of the orbitals, 2 runs (spin-polarised, light settings): 25 s (14 atoms, 16 k-points) and 29 s (28 atoms, 8 k-points) on 4 vCPUs (AMD EPYC).", "r²SCAN+U relaxation (14 atoms, 6×6×6 k-mesh, spin-polarised, 7 steps): 31 s on 16 vCPUs (AMD EPYC).", "r²SCAN+U single point with band energies, 2 runs (28 atoms, 256 k-points, spin-polarised): 46 s (bands at 29 k-points) and 77 s (bands at 143 k-points) on 16 vCPUs (AMD EPYC).", "r²SCAN+U single point with density of states (28 atoms, 64 k-points, 512-point k-mesh for the density of states, spin-polarised): 44 s on 16 vCPUs (AMD EPYC).", "r²SCAN+U+SOC single point with density of states (28 atoms, 64 k-points, 512-point k-mesh for the density of states): 3.1 min on 16 vCPUs (AMD EPYC).", "r²SCAN+U+SOC single point with band energies (28 atoms, 64 k-points, bands at 14 k-points): 73 s on 16 vCPUs (AMD EPYC).", "Together these used 3.5 vCPU-hours."]}}